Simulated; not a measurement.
{"material": "amorphous ZrO₂", "defect": "Zr vacancy", "method": "These results are calculated by density functional theory, in the hybrid HSE06 unless a key names another functional. The film is modelled by 6 periodic cells, with no surface, which were chosen from 12 for a low energy and a wide gap. First the learned potential PET-MAD-S 1.6 quenched them from the melt at about 70 K/ps, with springs to keep hot anions from pairing. r²SCAN then aged each by keeping whichever of over 100 local disturbances lowered it, and r²SCAN+rVV10 relaxed it to zero stress. Plain r²SCAN then relaxed its atoms once more. Each site is a random Zr atom of a cell. The film only relaxes about the defect, and isn't melted or annealed with it. The search can move the defect by a bond or more, and to another place at each charge. Our plane-wave PAW DFT code relaxed each charge at fixed volume and spin, first in r²SCAN (500 eV) from distorted starts and from the neighbouring charges' structures, and then in HSE06 (450 eV) from the best of those, at Γ. Spin–orbit coupling and zero-point motion are left out. Charged cells have Kumagai and Oba's correction, and vertical levels that of Gake et al., both in our own code, with the film's dielectric constants from perturbation theory in r²SCAN, at Γ in one to three of its cells.", "known_error": "In our tests, mostly on vacancies, H and main-group guests in oxides and nitrides, a site's thermodynamic level in HSE06 moved by 0.05 eV in VASP at the same structures (root mean square), by 0.2 in a cell four times as large, and by 0.2 with 60% more starts, which moved a mean of six sites by 0.1. Most hardly moved, and a few by 1 eV or more. Those starts moved HSE06's vertical levels by 0.4 eV, and formation energies in both HSE06 and r²SCAN by 0.2, apart from two sites in Si₃N₄. Where we compared them, HSE06's gaps of such cells lay from about 1.5 eV under measured ones (SiO₂ and AlN) to about 1 over (Nb₂O₅), so whether a level near an edge is in a real film's gap isn't settled.", "check_against_measurements": "In HSE06, eleven vertical levels in amorphous oxides were 0.9 eV from measured absorption, photoemission and detrapping energies (root mean square), which misses our bar of 0.6, though an absorption also has the attraction that these leave out. The error in a change was 1.2 eV, against 2.1 for predicting none. HSE06's thermodynamic levels in two silicate glasses failed against redox potentials in melts: under 80% of pairs were in order, and changes were worse than predicting none. A melt compensates each charge and these cells don't, and the errors follow the defect's charge, by about 1 eV for each unit.", "definitions": "A level is the Fermi level at which two relaxed charges are equal in energy, whatever barrier lies between them. A vertical level keeps the atoms of its first charge, and has no attraction between electron and hole. Each method's edges are its own highest filled and lowest empty levels of the same cell with nothing added. They can be tail states, and they and the film's own traps can lie on the miscoordinated atoms that a fast quench leaves. U is the level at which a charge gains an electron less that at which it loses one. It is given only at sites where every carrier is on or beside the defect, so its mean needn't be the difference of the mean levels. A carrier counts as spread if under about half of it lies in a sphere of 15 atoms' volume. So small a cell can't hold a shallow, hydrogen-like state. A state with no unpaired electron is spin-restricted. Each method has its own state of each charge, which is the lowest that it found, except that one with a spread carrier has to be 0.7 eV lower to count, and one with a carrier trapped elsewhere 0.5 eV. Charges that weren't tried can be lower, as the film itself can trap further carriers. A bond is any contact within 0.45 Å of the covalent radii's sum that no third atom bridges at over 80°. Formation energies have the Fermi level at the method's own valence edge, and exchange atoms with ω-Zr. They leave out what the glass itself gained, where undoing the defect shows a gain. An atom's spin or share is that in its Voronoi cell.", "charges_tried": ["−2", "−3", "−4"], "site": "5 of 6", "place_angstrom": [11.08, 8.49, 2.81], "bonds_of_the_Zr_that_was_there_in_r2scan": "O at 2.01, O at 2.04, O at 2.10, O at 2.15, O at 2.23, O at 2.24, O at 2.26 Å", "the_host_cells_atoms_by_number_of_bonds_in_r2scan": {"O": {"2": 2, "3": 42, "4": 27, "5": 1}, "Zr": {"5": 1, "6": 13, "7": 16, "8": 6}}, "structure_before_relaxing_made_from_the_r2scan_host": {"lattice_angstrom": [[11.204, 0.225, 0.148], [0.222, 10.818, -0.21], [0.147, -0.21, 11.094]], "positions_angstrom": {"O1": [10.89, 10.2, 6.5], "O2": [0.36, 4.47, 8.98], "O3": [2.7, 1.7, 4.26], "O4": [1.97, 10.28, 7.81], "O5": [10.08, 2.82, 10.54], "O6": [5.48, 2.83, 4.78], "O7": [5.04, 0.45, 3.21], "O8": [6.17, 8.89, 4.09], "O9": [1.92, 9.09, 10.5], "O10": [4.14, 3.15, 9.76], "O11": [0.84, 1.11, 2.37], "O12": [7.77, 1.85, 2.73], "O13": [2.63, 1.55, 0.39], "O14": [1.19, 3.8, 0.32], "O15": [4.67, 7.08, 9.78], "O16": [3.24, 2.9, 6.46], "O17": [1.28, 7.68, 4.29], "O18": [2.52, 5.21, 7.84], "O19": [7.47, 0.06, 6.06], "O20": [2.7, 5.44, 1.47], "O21": [10.28, 1.81, 4.56], "O22": [6.87, 7.38, 0.7], "O23": [0.3, 4.13, 6.04], "O24": [10.19, 2.56, 7.76], "O25": [10.8, 9.93, 1.43], "O26": [4.38, 7.54, 1.71], "O27": [7.12, 6.85, 3.22], "O28": [11.03, 7.25, 10.78], "O29": [4.79, 0.23, 5.97], "O30": [9.69, 4.94, 4.52], "O31": [9.7, 10.87, 9.05], "O32": [9.7, 5.46, 0.85], "O33": [10.07, 2.91, 2.05], "O34": [9.14, 7.84, 1.9], "O35": [2.51, 10.11, 5.38], "O36": [2.15, 5.13, 4.26], "O37": [9.0, 8.88, 10.55], "O38": [9.23, 0.97, 0.76], "O39": [6.36, 2.26, 7.9], "O40": [8.51, 8.19, 6.68], "O41": [6.8, 10.05, 9.03], "O42": [8.43, 10.26, 3.4], "O43": [9.81, 7.74, 4.38], "O44": [4.18, 0.34, 8.48], "O45": [7.2, 5.64, 5.64], "O46": [0.42, 6.78, 6.59], "O47": [3.89, 7.79, 4.62], "O48": [4.35, 9.53, 10.66], "O49": [1.83, 1.82, 8.64], "O50": [10.95, 10.18, 3.94], "O51": [1.6, 7.66, 1.62], "O52": [2.91, 10.03, 2.82], "O53": [8.48, 4.42, 7.31], "O54": [7.82, 2.66, 5.45], "O55": [4.72, 5.53, 3.45], "O56": [4.66, 5.13, 5.95], "O57": [5.74, 7.42, 6.9], "O58": [7.32, 7.23, 9.29], "O59": [0.99, 1.46, 6.32], "O60": [2.79, 7.69, 7.61], "O61": [0.53, 0.34, 10.2], "O62": [7.14, 1.96, 10.75], "O63": [0.31, 8.46, 8.47], "O64": [6.81, 9.99, 0.74], "O65": [9.6, 6.25, 8.82], "O66": [7.54, 4.67, 2.09], "O67": [2.15, 6.25, 10.26], "O68": [5.98, 4.94, 8.21], "O69": [3.77, 3.03, 2.38], "O70": [11.19, 6.23, 2.79], "O71": [7.97, 4.44, 10.28], "O72": [5.27, 4.54, 0.44], "Zr73": [6.42, 3.89, 6.37], "Zr74": [3.07, 7.94, 0.08], "Zr75": [6.74, 1.24, 4.27], "Zr76": [5.82, 5.89, 1.76], "Zr77": [6.13, 8.51, 10.31], "Zr78": [9.62, 4.12, 9.04], "Zr79": [8.42, 3.24, 0.89], "Zr80": [3.2, 1.03, 2.34], "Zr81": [0.26, 2.06, 0.53], "Zr82": [7.96, 0.06, 10.62], "Zr83": [11.11, 0.8, 8.26], "Zr84": [0.84, 6.49, 8.65], "Zr85": [8.92, 6.85, 10.73], "Zr86": [10.99, 9.47, 10.43], "Zr87": [6.07, 3.49, 9.68], "Zr88": [9.68, 0.8, 2.75], "Zr89": [4.27, 6.28, 7.85], "Zr90": [3.67, 3.69, 4.51], "Zr91": [6.09, 0.3, 7.6], "Zr92": [0.67, 5.75, 0.69], "Zr93": [7.34, 8.83, 2.36], "Zr94": [0.93, 0.61, 4.47], "Zr95": [1.55, 3.49, 7.53], "Zr96": [9.26, 9.5, 5.44], "Zr97": [7.84, 6.55, 7.5], "Zr98": [3.29, 3.73, 0.51], "Zr99": [2.96, 0.88, 6.88], "Zr100": [2.69, -0.08, 9.9], "Zr101": [9.7, 3.31, 5.79], "Zr102": [1.42, 8.63, 6.53], "Zr103": [9.01, 5.92, 2.86], "Zr104": [5.75, 6.85, 4.9], "Zr105": [2.85, 6.77, 3.14], "Zr106": [4.32, 9.78, 4.24], "Zr107": [0.25, 5.83, 4.84]}}, "gap_in_hse06_ev": 5.26, "gap_in_r2scan_ev": 4.09, "levels": [{"charges": "−2/−3", "above_valence_edge_in_hse06_ev": 2.2, "below_conduction_edge_in_hse06_ev": 3.06, "above_valence_edge_in_r2scan_ev": 1.16}, {"charges": "−3/−4", "above_valence_edge_in_hse06_ev": 1.78, "below_conduction_edge_in_hse06_ev": 3.48, "above_valence_edge_in_r2scan_ev": 1.04}, {"charges": "−2/−4", "above_valence_edge_in_hse06_ev": 1.99, "below_conduction_edge_in_hse06_ev": 3.27, "above_valence_edge_in_r2scan_ev": 1.1}], "vertical_levels": [{"from_charge": "−3", "to_charge": "−4", "above_valence_edge_in_hse06_ev": 3.47, "below_conduction_edge_in_hse06_ev": 1.79}, {"from_charge": "−4", "to_charge": "−3", "above_valence_edge_in_hse06_ev": 0.5, "below_conduction_edge_in_hse06_ev": 4.76}], "u_by_charge_in_hse06_ev": {"−3": -0.43}, "states_in_hse06": [{"charge": "−2", "unpaired_electrons": 0, "carriers": "on or beside the defect", "lowest_of_the_charges_tried_at_fermi_levels": "below 1.99 eV", "formation_energy_in_r2scan_ev": 15.11, "correction_included_in_hse06_ev": 0.83, "new_bonds_between_anions": ["O40–O43 at 1.47 Å"], "unpaired_electrons_tried_in_either_method": [0, 2], "starts": {"HSE06": 2, "r²SCAN": 27}, "largest_force_ev_per_angstrom": 0.018, "relaxed_positions_of_atoms_that_moved_over_0.15_angstrom": {"O1": [11.01, 10.18, 6.36], "O3": [2.5, 1.84, 4.08], "O6": [5.43, 2.9, 4.64], "O10": [4.3, 2.94, 9.87], "O11": [0.71, 1.02, 2.26], "O14": [1.24, 3.97, 0.64], "O16": [3.15, 2.9, 6.32], "O17": [1.38, 7.6, 4.59], "O18": [2.61, 5.07, 7.98], "O20": [3.49, 5.71, 1.3], "O23": [0.35, 4.04, 5.87], "O24": [10.35, 2.59, 7.71], "O25": [9.79, 11.13, 0.63], "O26": [4.44, 7.88, 1.91], "O27": [6.97, 6.91, 3.21], "O31": [9.89, 10.78, 9.0], "O34": [8.93, 7.93, 1.96], "O36": [2.13, 5.13, 4.06], "O38": [7.05, 2.11, 0.19], "O39": [5.72, 2.43, 7.59], "O40": [8.74, 7.93, 6.15], "O42": [8.29, 10.38, 3.41], "O43": [9.48, 7.68, 4.91], "O46": [0.45, 6.62, 6.69], "O50": [10.8, 10.23, 3.73], "O51": [1.67, 7.44, 1.7], "O52": [2.8, 10.17, 2.94], "O59": [1.07, 1.32, 6.28], "O60": [2.76, 7.55, 7.7], "O62": [7.45, 1.5, 8.94], "O65": [9.44, 6.13, 8.86], "O66": [7.47, 4.78, 2.17], "O67": [2.1, 6.17, 10.41], "O70": [11.01, 6.24, 2.93], "O71": [7.97, 4.27, 10.25], "O72": [5.48, 4.45, 0.37], "Zr74": [3.07, 7.86, 0.22], "Zr76": [5.61, 5.93, 1.7], "Zr79": [8.32, 3.42, 0.99], "Zr82": [8.02, 0.15, 10.46], "Zr83": [11.25, 0.79, 8.2], "Zr84": [0.98, 6.43, 8.71], "Zr87": [6.24, 3.18, 9.63], "Zr91": [6.21, 0.45, 7.7], "Zr92": [0.48, 5.93, 0.87], "Zr94": [0.93, 0.41, 4.43], "Zr96": [9.37, 9.76, 5.21], "Zr97": [7.74, 6.34, 7.56], "Zr98": [3.43, 3.84, 0.48], "Zr103": [8.91, 6.08, 2.9], "Zr105": [2.89, 6.89, 3.25]}}, {"charge": "−3", "unpaired_electrons": 1, "carriers": "on or beside the defect", "formation_energy_in_r2scan_ev": 16.28, "correction_included_in_hse06_ev": 1.44, "atoms_with_most_spin": [{"atom": "O43", "spin": 0.7, "from_where_the_vacancy_was_made_angstrom": 2.4, "bonds": "Zr at 2.11, Zr at 2.36, Zr at 2.43 Å"}, {"atom": "O40", "spin": 0.29, "from_where_the_vacancy_was_made_angstrom": 4.4, "bonds": "Zr at 2.02, Zr at 2.05 Å"}], "other_minima": [{"uncorrected_energy_over_this_in_hse06_ev": 0.37, "unpaired_electrons": 1, "carriers": "some trapped elsewhere in the film"}, {"uncorrected_energy_over_this_in_hse06_ev": 0.64, "unpaired_electrons": 1}], "unpaired_electrons_tried_in_either_method": [1], "starts": {"HSE06": 3, "r²SCAN": 20}, "largest_force_ev_per_angstrom": 0.025, "relaxed_positions_of_atoms_that_moved_over_0.15_angstrom": {"O1": [10.99, 10.16, 6.37], "O3": [2.52, 1.82, 4.1], "O10": [4.31, 2.86, 9.9], "O11": [0.73, 1.01, 2.27], "O14": [1.26, 3.94, 0.61], "O16": [3.14, 2.9, 6.33], "O17": [1.39, 7.61, 4.56], "O18": [2.59, 5.07, 7.95], "O20": [3.48, 5.68, 1.3], "O23": [0.34, 4.08, 5.89], "O24": [10.34, 2.6, 7.71], "O25": [9.8, 11.12, 0.65], "O26": [4.44, 7.87, 1.89], "O31": [9.89, 10.8, 9.01], "O34": [8.93, 7.91, 1.85], "O36": [2.15, 5.13, 4.08], "O37": [9.03, 8.87, 10.4], "O38": [7.09, 2.09, 0.23], "O39": [5.73, 2.4, 7.57], "O40": [8.62, 8.07, 6.45], "O43": [9.67, 7.66, 4.5], "O46": [0.42, 6.65, 6.67], "O50": [10.78, 10.25, 3.76], "O51": [1.67, 7.43, 1.68], "O52": [2.8, 10.15, 2.94], "O59": [1.05, 1.33, 6.29], "O60": [2.74, 7.55, 7.7], "O62": [7.43, 1.49, 8.95], "O66": [7.49, 4.8, 2.15], "O70": [11.08, 6.12, 2.87], "O71": [7.98, 4.27, 10.23], "O72": [5.48, 4.44, 0.36], "Zr76": [5.63, 5.92, 1.69], "Zr79": [8.34, 3.43, 0.97], "Zr82": [8.01, 0.15, 10.47], "Zr87": [6.22, 3.19, 9.61], "Zr91": [6.21, 0.43, 7.69], "Zr92": [0.51, 5.91, 0.81], "Zr94": [0.91, 0.41, 4.43], "Zr96": [9.32, 9.6, 5.27], "Zr98": [3.44, 3.81, 0.49], "Zr103": [8.96, 6.1, 2.88]}}, {"charge": "−4", "unpaired_electrons": 0, "lowest_of_the_charges_tried_at_fermi_levels": "above 1.99 eV", "formation_energy_in_r2scan_ev": 17.31, "correction_included_in_hse06_ev": 2.17, "unpaired_electrons_tried_in_either_method": [0], "starts": {"HSE06": 2, "r²SCAN": 15}, "largest_force_ev_per_angstrom": 0.021, "relaxed_positions_of_atoms_that_moved_over_0.15_angstrom": {"O1": [11.02, 10.12, 6.33], "O3": [2.55, 1.81, 4.13], "O10": [4.33, 2.83, 9.91], "O12": [7.8, 1.84, 2.91], "O14": [1.29, 3.93, 0.58], "O16": [3.14, 2.91, 6.34], "O17": [1.39, 7.62, 4.55], "O18": [2.58, 5.08, 7.93], "O20": [3.49, 5.67, 1.3], "O22": [6.73, 7.37, 0.63], "O24": [10.38, 2.61, 7.73], "O25": [9.83, 11.11, 0.65], "O26": [4.44, 7.87, 1.9], "O31": [9.89, 10.82, 9.01], "O33": [10.01, 2.8, 1.97], "O34": [8.92, 7.92, 1.78], "O37": [9.03, 8.88, 10.38], "O38": [7.13, 2.1, 0.24], "O39": [5.76, 2.39, 7.55], "O43": [9.7, 7.59, 4.42], "O50": [10.82, 10.25, 3.72], "O51": [1.68, 7.43, 1.67], "O52": [2.81, 10.13, 2.93], "O59": [1.06, 1.33, 6.28], "O60": [2.73, 7.55, 7.71], "O62": [7.44, 1.49, 8.96], "O66": [7.52, 4.82, 2.15], "O70": [11.14, 6.03, 2.84], "O71": [7.98, 4.27, 10.23], "O72": [5.5, 4.43, 0.37], "Zr76": [5.65, 5.92, 1.7], "Zr79": [8.37, 3.46, 0.96], "Zr82": [8.03, 0.15, 10.47], "Zr83": [11.24, 0.77, 8.18], "Zr87": [6.23, 3.18, 9.61], "Zr91": [6.24, 0.42, 7.67], "Zr92": [0.53, 5.89, 0.79], "Zr94": [0.91, 0.4, 4.43], "Zr96": [9.34, 9.4, 5.22], "Zr98": [3.46, 3.79, 0.5], "Zr103": [9.01, 6.17, 2.9]}}]}